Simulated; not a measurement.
{"formula": "CaPd2SiAs", "space_group": "I4mm", "property": "optical response and colour of a metal", "method": {"name": "r²SCAN", "program": "dft", "known_error": "In our tests on 21 metals, its reflectance near 633 nm missed the measured one by 4 percentage points in the median, but by 19 to 28 in copper, TiN and AuAl₂, and in an earlier test by 38 in VN."}, "notes": ["The spectrum is that of independent particles, without local fields or spin–orbit coupling. The free electrons' damping isn't calculated, but taken as 0.1 eV. The transitions between bands are smeared by 0.1 eV, and their lifetimes, which would smooth peaks and dips, are left out.", "A reflectance is a flat surface's at normal incidence, and the colour is that of its mirror reflection in daylight. They and ε are means over polarisations. The film is free-standing and has that mean ε, and the sunlight is AM1.5G. The sphere is far smaller than the wavelength, and a value for a range is a mean over photon energy.", "The lowest plasmon is taken as the first energy at which ε₁ rises through zero with an ε₂ under 2, or under 5 if that zero is sharp. The strongest peak of energy loss can lie far higher. Over 8 eV ε₁ often grazes zero, so the plasmon can be many eV wide, and another zero could have counted. Its energy hasn't been tested against measurement."], "values": {"unscreened_plasma_energy_of_free_electrons_eV": 4.45, "least_unscreened_plasma_energy_over_polarisations_eV": 3.82, "polarisation_of_plasmon_and_onset": "along c", "lowest_plasmon_eV": 14.45, "interband_onset_eV": null, "reflectance_percent": {"450 nm": 41, "550 nm": 44, "633 nm": 52, "650 nm": 52}, "permittivity_at_633_nm": {"ε1": -1.6, "ε2": 14}, "interband_ε2": {"0.5 eV": 32, "0.75 eV": 21, "1 eV": 19, "1.25 eV": 19, "1.5 eV": 17, "2 eV": 13, "3 eV": 10, "5 eV": 5.8}, "plasmonic_quality_−ε1/ε2_at_633_nm": 0.11, "colour_CIELAB": {"L*": 73, "a*": 7, "b*": 6, "C*": 9}, "sunlight_absorbed_by_an_opaque_piece_percent": 48, "daylight_through_a_10_nm_film_percent": 40, "width_of_hyperbolic_range_eV": 0.0, "absorption_of_a_small_sphere_in_water_um2_per_um3": {"400 to 700 nm": 20, "700 to 1350 nm": 7.0}, "mean_interband_ε2_from_800_to_2500_nm": 20}, "structure": {"cell": {"a": 4.197, "c": 10.195}, "sites": [["Ca", "2a", 0, 0, 0], ["Pd", "4b", 0, 0.5, 0.2437], ["Si", "2a", 0, 0, 0.6259], ["As", "2a", 0, 0, 0.3942]], "relaxed_in": "r²SCAN", "starting_structure": "a calculated one from the Open Quantum Materials Database"}, "ground_state": {"method": "r²SCAN", "program": "dft", "energy_above_hull_meV_per_atom": 74, "magnetic_order": "none"}, "notes_on_the_results": {"notes": ["The free electrons' plasma energy is 4.45 eV (3.8 across c and 5.5 along c). The plasmon is given for light polarised along c, where the crystal conducts best. That polarisation's ε₁ first rises through zero at 3.62 eV, but with an ε₂ of 5.7 that is too damped to count as a plasmon. The lowest zero that is sharp, or has little loss, is the plasmon at 14.45 eV.", "Up to 8 eV, the mean ε₂ of the transitions between bands has a local peak of 11 at 3.2 eV. For light polarised along c, the ε₂ of the transitions between bands is already over 1 at 0.3 eV, the lowest energy that is looked at, so no onset is given. A clear window, in which it stays under 1 just above the plasmon, is looked for only where the plasmon lies under 5 eV.", "At 633 nm, by axis, ε is 2.6 + 14i across c and −9.9 + 14i along c. Depending on the polarisation, it reflects 45% across c and 65% along c, a contrast of 20 points.", "The absorption of a small sphere of it in water has no strong, clear peak between 0.5 and 5 eV, but rises to 59 μm² per μm³ by 5 eV. The sphere's plasmon needs ε₁ near −3.5 and a small ε₂.", "From 1.02 eV to 3.62 eV, ε₁ is negative for one polarisation and positive for another, and that is the widest of several such stretches. But to count as hyperbolic it has to be larger in size than ε₂ in both, and no such range is 0.05 eV wide. Within that stretch it comes nearest at 2.68 eV, where ε is 6.2 + 9.5i across c and −4.4 + 8.4i along c."]}, "run_times": {"this_property": ["r²SCAN single point with independent-particle optics (5 atoms, 864 k-points, 76 bands, k·p interpolation between the k-points): 56 s on 4 vCPUs (AMD EPYC)."]}}